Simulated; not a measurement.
{"material": "amorphous Hf₀.₆Y₀.₄O₁.₈ on GaN", "family": "amorphous insulators on GaN and silicon carbide", "design": {"channel": "GaN", "host": "Hf", "guest": "Y", "share": 0.4, "nitrogen": 0}, "what": "one cell of amorphous Hf₀.₆Y₀.₄O₁.₈", "formula": "Hf21Y14O63", "method": "Quenched from the melt with the learned potential PET-MAD, which also gave the vibrations, and relaxed with its cell in r²SCAN (our DFT code). The gap with vibrations is from one snapshot, so its difference from the gap at rest is noisy. A gap is at Γ. It passes over one filled level for every 20 anions, and up to as many empty ones that are spread over fewer than ten atoms. The optical permittivity is from r²SCAN in VASP.", "check_against_measurements": {"summary": "Barriers for holes were compared with 18 photoemission values from three groups, mostly of simple oxides on GaN. A change of insulator within one group's values was 0.63 eV off, against 1.03 eV for predicting no change, but among the metal oxides alone it was hardly better than predicting no change. Barriers for electrons failed the same check (1.6 eV off, no better than no change), and oxynitrides, the interface's own dipole and the other properties are unchecked.", "properties": {"barrier for holes": {"bar": "missed, with an error in a change of 0.63 eV, where 0.5 was allowed and predicting no change gives 1.03", "least_change_taken_as_resolved": "0.65 eV"}}, "failed": {"barrier for electrons": "an error in a change of 1.63 eV, against a bar of 0.50 and 1.60 for predicting no change"}}, "known_limit": "Against 12 measured cases on GaN and SiC, ten of this method's conduction edges were within about 0.8 eV, as often high as low. MgO's was about 3 eV too low, and that of an oxide of Al and Ti 1.5 eV too high. So a change in the barrier for electrons between insulators was no better than predicting none.", "caveats": ["By our own rule, a cell is partly crystallised if its cations' strongest Bragg peak is over half a perfect crystal's. Glassy ones have 0.15 to 0.4 of it, and some lie between.", "The hybrid's gaps of these glasses can miss those of real films by about 2 eV either way. Silica's is 9.9 eV against a measured 8.9 (Afanas'ev and Stesmans, 2000), and MgO's barriers on GaN are 2.3 eV for holes and 0.1 for electrons, against a measured 1.2 and 2.8 (Supardan and colleagues, 2019)."], "quench_ps": 14.1, "partly_crystallised": false, "density_g_cm3": 7.17, "optical_permittivity_zz": 3.899, "gap_ev": {"r2scan": 4.609, "hse06": 5.631, "dielectric_dependent_pbe0": 6.437, "dielectric_dependent_pbe0_with_vibrations": 6.243}, "cations": {"Hf": {"anions_around": 6.143, "median_bond_angstrom": 2.085}, "Y": {"anions_around": 6.929, "median_bond_angstrom": 2.354}}, "largest_force_left_ev_angstrom": 0.046, "structure_from_learned_potential": {"lattice_angstrom": [[11.183, 0.0, 0.0], [0.0, 11.183, 0.0], [0.0, 0.0, 11.183]], "sites_fractional": [["O", 0.6495, 0.6827, 0.7752], ["Hf", 0.9727, 0.1274, 0.4991], ["Hf", 0.4742, 0.5705, 0.1919], ["Hf", 0.721, 0.5768, 0.3284], ["O", 0.0262, 0.0719, 0.943], ["O", 0.1726, 0.1151, 0.4749], ["O", 0.2153, 0.759, 0.9857], ["Hf", 0.6995, 0.9229, 0.4413], ["Hf", 0.9137, 0.5413, 0.1027], ["Y", 0.7931, 0.9972, 0.7132], ["O", 0.1313, 0.8786, 0.7565], ["O", 0.8107, 0.5091, 0.4717], ["Hf", 0.2136, 0.3315, 0.8021], ["Y", 0.692, 0.3121, 0.1172], ["O", 0.4856, 0.5328, 0.9105], ["O", 0.8468, 0.4024, 0.0125], ["O", 0.7389, 0.9773, 0.2764], ["O", 0.459, 0.7324, 0.5481], ["Hf", 0.8515, 0.0134, 0.9763], ["O", 0.2588, 0.4233, 0.6432], ["Y", 0.1705, 0.991, 0.3123], ["Hf", 0.6199, 0.496, 0.7944], ["O", 0.0498, 0.4469, 0.2281], ["O", 0.9314, 0.9426, 0.1284], ["O", 0.8065, 0.14, 0.8499], ["Y", 0.8015, 0.6331, 0.6303], ["O", 0.7191, 0.7538, 0.378], ["O", 0.235, 0.6405, 0.5331], ["O", 0.8718, 0.6921, 0.0161], ["Hf", 0.1648, 0.1389, 0.0501], ["O", 0.8836, 0.2252, 0.3617], ["O", 0.2819, 0.4071, 0.3941], ["Y", 0.8055, 0.8005, 0.1794], ["O", 0.9729, 0.0851, 0.672], ["O", 0.2802, 0.2717, 0.1172], ["O", 0.9759, 0.6616, 0.6964], ["Hf", 0.8942, 0.0871, 0.2399], ["O", 0.4207, 0.7499, 0.8015], ["O", 0.2521, 0.0785, 0.8973], ["O", 0.9813, 0.9939, 0.3791], ["O", 0.6268, 0.3547, 0.9129], ["Y", 0.1873, 0.5909, 0.3354], ["O", 0.7937, 0.145, 0.1011], ["O", 0.2428, 0.8, 0.2683], ["O", 0.285, 0.5333, 0.164], ["Hf", 0.3256, 0.6313, 0.9082], ["O", 0.2393, 0.9969, 0.1271], ["O", 0.6086, 0.9428, 0.7991], ["Hf", 0.4551, 0.3423, 0.966], ["O", 0.2002, 0.6377, 0.7751], ["O", 0.5121, 0.1734, 0.0158], ["Y", 0.028, 0.7365, 0.8821], ["O", 0.3627, 0.0722, 0.328], ["O", 0.7192, 0.831, 0.6052], ["O", 0.1893, 0.1916, 0.6924], ["O", 0.4005, 0.9663, 0.6745], ["O", 0.4548, 0.9277, 0.0019], ["O", 0.4302, 0.6945, 0.0573], ["Hf", 0.9369, 0.4075, 0.3781], ["O", 0.1062, 0.2951, 0.9527], ["O", 0.5597, 0.5023, 0.3518], ["O", 0.5475, 0.479, 0.6419], ["O", 0.3869, 0.2645, 0.8213], ["O", 0.2739, 0.8984, 0.4784], ["Hf", 0.5501, 0.8184, 0.6824], ["Y", 0.8904, 0.3295, 0.8442], ["Hf", 0.1709, 0.4238, 0.0848], ["Y", 0.4186, 0.5267, 0.5127], ["O", 0.5255, 0.9489, 0.4694], ["Hf", 0.1106, 0.047, 0.7857], ["Y", 0.445, 0.065, 0.8573], ["O", 0.066, 0.5516, 0.008], ["Hf", 0.2177, 0.2913, 0.522], ["O", 0.7033, 0.9098, 0.0406], ["Hf", 0.3716, 0.0548, 0.5102], ["O", 0.0522, 0.4103, 0.7471], ["Hf", 0.4018, 0.8108, 0.381], ["O", 0.0342, 0.3031, 0.5027], ["O", 0.6443, 0.6411, 0.1622], ["Hf", 0.3243, 0.8437, 0.1028], ["O", 0.7929, 0.0528, 0.5235], ["O", 0.3915, 0.2307, 0.5076], ["O", 0.8005, 0.431, 0.2423], ["O", 0.0475, 0.5282, 0.4646], ["O", 0.4989, 0.4013, 0.1391], ["O", 0.4767, 0.8632, 0.2298], ["Y", 0.2729, 0.7938, 0.6567], ["O", 0.89, 0.892, 0.8472], ["O", 0.0634, 0.1413, 0.1997], ["O", 0.7926, 0.4729, 0.7485], ["Y", 0.5868, 0.7786, 0.9582], ["Y", 0.4132, 0.2633, 0.2862], ["Hf", 0.1058, 0.5485, 0.638], ["O", 0.3881, 0.6379, 0.3408], ["O", 0.5859, 0.1987, 0.2491], ["O", 0.8914, 0.6405, 0.255], ["O", 0.2836, 0.4492, 0.9338], ["Y", 0.5717, 0.0299, 0.1518]]}, "structure_after_r2scan": {"lattice_angstrom": [[11.025, -0.05, 0.082], [-0.05, 11.162, 0.296], [0.082, 0.296, 11.303]], "sites_fractional": [["O", 0.6492, 0.6849, 0.7839], ["Hf", 0.9736, 0.1208, 0.4934], ["Hf", 0.4722, 0.5686, 0.1925], ["Hf", 0.7168, 0.5703, 0.3322], ["O", 0.0274, 0.0807, 0.9419], ["O", 0.1757, 0.1143, 0.4765], ["O", 0.2117, 0.7602, 0.986], ["Hf", 0.7038, 0.9181, 0.4419], ["Hf", 0.9119, 0.5447, 0.1058], ["Y", 0.7935, 0.9959, 0.713], ["O", 0.1349, 0.8785, 0.7594], ["O", 0.8057, 0.4966, 0.4725], ["Hf", 0.2134, 0.3379, 0.8018], ["Y", 0.6939, 0.3153, 0.1172], ["O", 0.4806, 0.5316, 0.9138], ["O", 0.8492, 0.4097, 0.0152], ["O", 0.741, 0.9742, 0.2755], ["O", 0.4593, 0.731, 0.5505], ["Hf", 0.851, 0.018, 0.9759], ["O", 0.2604, 0.4257, 0.6394], ["Y", 0.1749, 0.9915, 0.3116], ["Hf", 0.6185, 0.5001, 0.8002], ["O", 0.0493, 0.4453, 0.2306], ["O", 0.9341, 0.9456, 0.1286], ["O", 0.8036, 0.1397, 0.8425], ["Y", 0.7947, 0.6302, 0.6197], ["O", 0.7212, 0.7439, 0.3903], ["O", 0.2329, 0.6465, 0.5276], ["O", 0.8675, 0.6968, 0.0186], ["Hf", 0.171, 0.1383, 0.0446], ["O", 0.8878, 0.2227, 0.3534], ["O", 0.2793, 0.4079, 0.396], ["Y", 0.8064, 0.8013, 0.1831], ["O", 0.9768, 0.0754, 0.6653], ["O", 0.2892, 0.2738, 0.1065], ["O", 0.972, 0.6668, 0.6846], ["Hf", 0.8972, 0.0878, 0.2351], ["O", 0.4158, 0.7495, 0.801], ["O", 0.2543, 0.0755, 0.8945], ["O", 0.9833, 0.9908, 0.3766], ["O", 0.6275, 0.3562, 0.9217], ["Y", 0.1854, 0.588, 0.3336], ["O", 0.8019, 0.1516, 0.0943], ["O", 0.2379, 0.7952, 0.2717], ["O", 0.284, 0.5307, 0.1608], ["Hf", 0.3205, 0.6325, 0.9121], ["O", 0.2445, 0.9957, 0.1278], ["O", 0.6078, 0.9391, 0.7985], ["Hf", 0.4471, 0.3401, 0.9742], ["O", 0.197, 0.6359, 0.7748], ["O", 0.5073, 0.1687, 0.0167], ["Y", 0.0257, 0.7348, 0.8761], ["O", 0.3669, 0.0801, 0.3225], ["O", 0.7206, 0.8295, 0.6085], ["O", 0.1857, 0.1973, 0.6984], ["O", 0.4049, 0.9639, 0.6678], ["O", 0.4536, 0.9262, 0.9998], ["O", 0.4311, 0.6942, 0.0559], ["Hf", 0.9348, 0.4037, 0.3793], ["O", 0.1036, 0.299, 0.9554], ["O", 0.5541, 0.4874, 0.3532], ["O", 0.5609, 0.4978, 0.6407], ["O", 0.3886, 0.273, 0.8245], ["O", 0.2742, 0.8993, 0.4747], ["Hf", 0.5476, 0.8175, 0.6838], ["Y", 0.8881, 0.3322, 0.8513], ["Hf", 0.1667, 0.4204, 0.0859], ["Y", 0.4179, 0.5235, 0.5168], ["O", 0.5284, 0.9462, 0.4602], ["Hf", 0.1077, 0.0456, 0.7876], ["Y", 0.4491, 0.0683, 0.8573], ["O", 0.0663, 0.5543, 0.0081], ["Hf", 0.2162, 0.2882, 0.5261], ["O", 0.702, 0.9151, 0.0444], ["Hf", 0.376, 0.0526, 0.5031], ["O", 0.0491, 0.4118, 0.7453], ["Hf", 0.3984, 0.804, 0.3828], ["O", 0.0314, 0.2965, 0.5023], ["O", 0.6433, 0.6451, 0.1691], ["Hf", 0.3206, 0.8395, 0.102], ["O", 0.7926, 0.05, 0.5207], ["O", 0.3943, 0.2292, 0.507], ["O", 0.7974, 0.433, 0.2431], ["O", 0.0446, 0.5237, 0.4662], ["O", 0.5025, 0.4029, 0.1398], ["O", 0.4719, 0.8601, 0.2301], ["Y", 0.2704, 0.7936, 0.655], ["O", 0.8967, 0.899, 0.8514], ["O", 0.0705, 0.1429, 0.1948], ["O", 0.7937, 0.478, 0.7539], ["Y", 0.5918, 0.7842, 0.9585], ["Y", 0.4224, 0.2718, 0.2927], ["Hf", 0.1022, 0.5534, 0.6337], ["O", 0.3901, 0.6332, 0.3409], ["O", 0.5913, 0.1966, 0.2493], ["O", 0.893, 0.6385, 0.2578], ["O", 0.278, 0.45, 0.9329], ["Y", 0.5644, 0.0306, 0.1567]]}, "run_times": ["r²SCAN and HSE06 on the channel's crystal in our DFT code (4 atoms): 11 s on 16 vCPUs (Intel Xeon).", "melt, quench and vibrations of the glass with PET-MAD, 6 runs (98 atoms): 840 to 2,574 s each on 4 vCPUs (AMD EPYC, Intel Xeon).", "r²SCAN relaxation of the glass in our DFT code, 6 runs (98 atoms): 110 to 1,325 s each on 16 vCPUs (AMD EPYC, Intel Xeon).", "levels of the glass in our DFT code, once with HSE06 and twice with dielectric-dependent PBE0, 6 runs (98 atoms): 412 to 1,794 s each on 16 vCPUs (AMD EPYC, Intel Xeon).", "melt and quench of the insulator on the channel with PET-MAD, 10 runs (275 atoms): 1,444 to 4,737 s each on 16 vCPUs (AMD EPYC).", "r²SCAN relaxation of the stack in our DFT code, 10 runs (365 atoms): 438 to 1,143 s each on 16 vCPUs (AMD EPYC, Intel Xeon)."]}